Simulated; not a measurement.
{"material": "amorphous Si₉₀Ti₁₀ oxide", "family": "silicate glasses and oxynitrides", "design": {"base": "Si", "second": "Ti", "second_percent": 10, "third": null, "third_percent": 0, "fourth": null, "fourth_percent": 0, "nitrogen": 0}, "nominal_atomic_percent": {"O": 66.67, "Si": 30.0, "Ti": 3.33}, "method": "One cell of this glass, which learned potentials quenched from the melt and DFT then relaxed. One cell's values scatter about the glass's. Springs kept the hot anions from pairing. So fast a quench leaves more disorder than a real glass has, and the composition may really crystallise or unmix. VASP then calculated the cells in r²SCAN+rVV10 at one k-point, without spin. A cell counts as relaxed if no force is over 0.15 eV/Å. A learned potential proposes how the ions follow a strain or a field, and directions in which it slides are pinned. That can leave one cell's modulus a fifth too high. The moduli are Voigt's averages, an upper bound. Neighbours are counted within 1.32 times the cation's usual distance to its three nearest anions, and their means are over the cations. The mean bond length averages each kind of bond's median. The formation energy is from the elements' crystals and molecules, whose runs had their own cutoff and k-meshes, with no correction. The electrons' responses are plain r²SCAN's. The spectrum is of independent electrons on a finer mesh, with the empty bands raised by HSE06's shift. Tauc's line is fitted where α is 30,000 to 100,000 per cm, and no gap is given where it ends well below the cells' lowest transitions. The index is at 633 nm, from ε∞ in a finite field, with that spectrum's dispersion.", "check_against_measurements": {"summary": "Against measurements on dense films and bulk glasses of oxides and oxynitrides, this method's mean error, and its root-mean-square error in a change, were: density 1% low and 5% (45 cases); Young's modulus 18% low and 21% (29 cases); index 1% high and 3% (34 cases); dielectric constant κ 3% low and 37% (76 cases); Tauc gap 13% low and 23% (31 cases, and 1 with no value). Over amorphous materials of all sorts, they were 1% high and 2% for 50 bond lengths, and 1% high and 13% for 53 coordination numbers. No formation energy or thermal conductivity was compared.", "properties": {"density": {"bar": "met", "least_change_taken_as_resolved": "12%"}, "Young's modulus": {"bar": "missed, with an error in a change of 21% (23% among films), against a bar of 11% and 64% for predicting no change", "least_change_taken_as_resolved": "26%"}, "refractive index": {"bar": "missed, with an error in a change of 4.1% among films, against a bar of 3.5% and 19% for predicting no change", "least_change_taken_as_resolved": "7%"}, "dielectric constant κ": {"bar": "missed, with an error in a change of 37% (45% among films), against a bar of 15% and 90% for predicting no change", "least_change_taken_as_resolved": "57%"}, "Tauc gap": {"bar": "missed, with an error in a change of 23%, against a bar of 9% and 39% for predicting no change", "least_change_taken_as_resolved": "26%"}, "mean bond length": {"bar": "missed, with an error in a change of 2.7% among films, against a bar of 2% and 22% for predicting no change", "least_change_taken_as_resolved": "4%"}, "mean coordination number": {"bar": "missed, with an error in a change of 13% (15% among films), against a bar of 10% and 69% for predicting no change", "least_change_taken_as_resolved": "17%"}}}, "atoms_in_the_cell": {"O": 68, "Si": 30, "Ti": 4}, "density_g_per_cm3": 2.324, "youngs_modulus_gpa": 68.747, "mean_coordination": 4.0, "mean_bond_length_angstrom": 1.643, "formation_energy_ev_per_atom": -3.016, "static_dielectric_constant": 4.296, "refractive_index": 1.526, "tauc_gap_ev": 5.909, "bulk_modulus_gpa": 36.754, "shear_modulus_gpa": 28.928, "electronic_dielectric_constant": 2.295, "hse06_gap_between_levels_at_gamma_ev": 6.032, "failures": [], "structure_from_the_learned_potential": {"cubic_cell_side_angstrom": 11.487, "positions_angstrom": {"O": [[5.501, 2.103, 0.469], [3.339, 3.061, 1.644], [9.176, 6.063, 7.659], [10.098, 0.196, 11.391], [6.679, 6.292, 6.38], [11.001, 2.595, 4.595], [5.327, 11.297, 1.703], [1.959, 4.73, 6.312], [7.259, 11.34, 4.11], [3.087, 2.987, 8.01], [4.553, 4.478, 11.246], [2.107, 8.481, 1.462], [10.985, 7.267, 0.816], [2.759, 10.838, 2.373], [7.883, 8.505, 7.684], [10.0, 1.52, 6.856], [4.644, 10.867, 4.192], [9.192, 0.022, 9.01], [2.028, 2.027, 3.695], [9.032, 0.215, 2.283], [0.187, 11.117, 9.235], [5.721, 0.774, 6.088], [4.467, 3.002, 4.08], [2.07, 6.904, 4.894], [0.852, 2.446, 6.873], [7.506, 0.542, 0.241], [0.166, 9.996, 2.171], [2.905, 0.399, 8.87], [5.187, 1.744, 8.558], [6.611, 10.699, 8.357], [2.014, 5.235, 11.265], [11.133, 3.781, 11.236], [8.908, 7.135, 10.79], [0.224, 0.22, 4.009], [10.346, 9.246, 10.401], [4.842, 9.03, 9.01], [0.011, 2.347, 2.087], [10.34, 4.818, 1.939], [9.009, 7.038, 2.443], [1.652, 10.75, 0.052], [7.672, 9.326, 2.481], [5.306, 11.265, 10.574], [9.202, 2.496, 0.956], [2.282, 8.96, 9.435], [11.125, 6.753, 5.917], [10.407, 4.179, 6.5], [8.471, 10.921, 6.637], [3.353, 2.28, 10.541], [6.973, 9.23, 10.556], [6.285, 9.7, 5.909], [0.979, 4.364, 8.703], [4.513, 8.876, 2.473], [2.424, 4.6, 3.653], [6.585, 4.598, 4.377], [11.471, 6.749, 3.317], [4.269, 5.3, 5.347], [3.847, 6.531, 1.167], [11.319, 6.705, 9.867], [6.896, 7.182, 3.882], [8.87, 5.772, 5.038], [6.72, 7.229, 1.186], [7.605, 1.781, 7.666], [6.629, 6.516, 9.476], [9.668, 9.986, 4.028], [4.126, 8.798, 11.395], [3.713, 6.704, 9.958], [5.701, 3.299, 6.47], [0.487, 9.014, 4.632]], "Si": [[5.908, 0.546, 0.389], [10.278, 10.849, 10.02], [4.172, 2.98, 0.261], [1.735, 3.647, 7.472], [9.937, 5.7, 6.267], [7.549, 7.705, 2.5], [3.692, 8.323, 9.893], [3.542, 5.731, 11.265], [10.557, 3.372, 1.213], [5.251, 4.018, 5.091], [4.318, 10.492, 2.674], [8.826, 0.711, 7.579], [3.638, 1.838, 9.001], [0.521, 7.383, 4.697], [5.979, 11.056, 5.06], [3.679, 8.119, 1.32], [5.92, 10.077, 9.66], [0.435, 1.768, 3.557], [10.436, 7.67, 10.819], [10.891, 2.675, 6.199], [6.058, 1.895, 7.202], [11.252, 10.181, 3.743], [10.453, 6.436, 2.115], [7.321, 9.896, 7.135], [8.966, 0.896, 0.827], [2.683, 5.414, 5.046], [7.268, 5.976, 4.889], [1.63, 10.036, 1.503], [8.38, 10.579, 3.235], [3.076, 3.164, 3.238]], "Ti": [[0.528, 5.048, 10.272], [7.181, 7.477, 10.919], [1.839, 10.714, 9.745], [7.529, 6.754, 7.888]]}}, "structure_relaxed_by_dft": {"cubic_cell_side_angstrom": 11.489, "positions_angstrom": {"O": [[5.497, 2.093, 0.474], [3.333, 3.059, 1.641], [9.18, 6.067, 7.673], [10.105, 0.21, 11.39], [6.685, 6.315, 6.394], [11.01, 2.595, 4.591], [5.327, 11.283, 1.706], [1.963, 4.725, 6.304], [7.259, 11.333, 4.116], [3.085, 2.989, 8.019], [4.55, 4.469, 11.242], [2.111, 8.477, 1.441], [10.986, 7.255, 0.811], [2.757, 10.826, 2.377], [7.9, 8.507, 7.702], [9.997, 1.529, 6.852], [4.644, 10.864, 4.199], [9.193, 0.023, 9.014], [2.033, 2.025, 3.695], [9.035, 0.214, 2.285], [0.187, 11.114, 9.228], [5.723, 0.77, 6.097], [4.472, 3.012, 4.074], [2.071, 6.908, 4.889], [0.849, 2.453, 6.878], [7.507, 0.532, 0.247], [0.162, 9.985, 2.164], [2.916, 0.39, 8.864], [5.192, 1.751, 8.564], [6.62, 10.702, 8.359], [2.006, 5.239, 11.266], [11.13, 3.788, 11.229], [8.901, 7.143, 10.779], [0.217, 0.221, 3.991], [10.344, 9.255, 10.423], [4.86, 9.024, 9.018], [0.018, 2.355, 2.078], [10.336, 4.818, 1.943], [9.0, 7.038, 2.427], [1.644, 10.756, 0.049], [7.671, 9.332, 2.468], [5.302, 11.261, 10.577], [9.201, 2.499, 0.962], [2.29, 8.961, 9.455], [11.129, 6.763, 5.927], [10.408, 4.186, 6.491], [8.481, 10.921, 6.639], [3.348, 2.269, 10.545], [6.999, 9.241, 10.562], [6.294, 9.695, 5.917], [0.976, 4.38, 8.7], [4.51, 8.864, 2.488], [2.424, 4.603, 3.649], [6.594, 4.615, 4.384], [11.46, 6.757, 3.325], [4.273, 5.307, 5.344], [3.847, 6.52, 1.172], [11.323, 6.722, 9.856], [6.902, 7.201, 3.888], [8.875, 5.794, 5.044], [6.702, 7.233, 1.186], [7.606, 1.78, 7.663], [6.608, 6.52, 9.484], [9.666, 9.976, 4.026], [4.154, 8.787, 11.404], [3.719, 6.702, 9.967], [5.707, 3.304, 6.468], [0.491, 9.02, 4.63]], "Si": [[5.908, 0.536, 0.394], [10.283, 10.853, 10.023], [4.17, 2.972, 0.26], [1.736, 3.654, 7.475], [9.94, 5.71, 6.275], [7.543, 7.71, 2.492], [3.704, 8.321, 9.9], [3.541, 5.725, 11.269], [10.558, 3.378, 1.208], [5.257, 4.025, 5.088], [4.317, 10.483, 2.682], [8.831, 0.713, 7.581], [3.639, 1.834, 9.003], [0.522, 7.389, 4.702], [5.978, 11.053, 5.07], [3.687, 8.11, 1.323], [5.934, 10.077, 9.666], [0.439, 1.77, 3.549], [10.432, 7.672, 10.819], [10.893, 2.68, 6.195], [6.057, 1.898, 7.205], [11.251, 10.179, 3.737], [10.45, 6.438, 2.119], [7.333, 9.893, 7.142], [8.967, 0.896, 0.829], [2.685, 5.419, 5.042], [7.272, 5.997, 4.901], [1.629, 10.032, 1.496], [8.38, 10.578, 3.235], [3.078, 3.165, 3.234]], "Ti": [[0.52, 5.063, 10.27], [7.168, 7.48, 10.919], [1.839, 10.714, 9.743], [7.532, 6.756, 7.912]]}}, "run_times": ["melt and quench on the learned potential PET-MAD-S 1.6, 4 runs (99 atoms): 2,893 to 7,351 s each on 4 vCPUs (AMD EPYC, Intel Xeon).", "r²SCAN+rVV10 relaxation in VASP, 6 runs (99 to 102 atoms): 250 to 621 s each on 16 vCPUs (AMD EPYC, Intel Xeon).", "r²SCAN response to a field in VASP, 4 runs (99 to 102 atoms): 896 to 1,639 s each on 16 vCPUs (AMD EPYC, Intel Xeon).", "r²SCAN response to a field in VASP (again, by damped steps, as the Born charges had missed their sum rule), 2 runs (99 atoms): 1,004 to 1,491 s each on 16 vCPUs (Intel Xeon).", "r²SCAN+rVV10 force constants in VASP, 4 runs (99 to 102 atoms): 470 to 742 s each on 16 vCPUs (AMD EPYC, Intel Xeon).", "r²SCAN+rVV10 elastic constants in VASP, 6 runs (99 to 102 atoms): 766 to 2,201 s each on 16 vCPUs (AMD EPYC, Intel Xeon).", "HSE06 levels in VASP, 4 runs (99 to 102 atoms): 141 to 294 s each on 16 vCPUs (AMD EPYC, Intel Xeon).", "r²SCAN optical spectrum in VASP, 4 runs (99 to 102 atoms): 630 to 977 s each on 16 vCPUs (AMD EPYC).", "melt and quench on the learned potential PET-MAD-S 1.6 (with VASP's single points, to correct its pressure), 2 runs (102 atoms): 5,487 to 5,518 s each on 4 vCPUs (AMD EPYC)."]}